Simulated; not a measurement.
{"material": "amorphous Sc₀.₈Ga₀.₂O₁.₅ on InAlAs₂", "family": "amorphous insulators on silicon, germanium and other cubic channels", "design": {"channel": "InAlAs2", "host": "Sc", "guest": "Ga", "share": 0.2, "nitrogen": 0}, "what": "one cell of amorphous Sc₀.₈Ga₀.₂O₁.₅", "formula": "Ga9Sc35O66", "method": "Quenched from the melt with the learned potential PET-MAD, which also gave the vibrations, and relaxed with its cell in r²SCAN (our DFT code). The gap with vibrations is from one snapshot, so its difference from the gap at rest is noisy. A gap is at Γ. It passes over one filled level for every 20 anions, and up to as many empty ones that are spread over fewer than ten atoms. Our DFT code is version 0.2.0, and VASP is version 6.6.1, in our patched build r10. PET-MAD gives forces in two ways, as the gradient of its energy and by a quicker direct prediction, which needn't agree with it. This cell was quenched with the gradient, and the glasses in the method's own check against measurements with the direct forces. The optical permittivity is from r²SCAN in VASP.", "check_against_measurements": {"summary": "This method failed its check, against internal photoemission from one group on 12 channels and photoemission from seven groups on silicon. Between channels, a change in the insulator's conduction edge over the channel's valence edge was 0.68 eV off (root mean square), where 0.5 was allowed and predicting no change gives 0.70. A change of insulator was 0.69 eV off for electrons, against 0.64, and 0.87 for holes, against 0.92. Without silica, both were about twice as far off as predicting no change. Against internal photoemission, the conduction edges of insulators other than silica lay 0.5 eV too low on silicon, on average, and 0.5 eV too high on germanium. Barriers for holes were 0.7 eV too high on average, and Al₂O₃'s and HfO₂'s on silicon 0.9 to 2.3 eV too high. Nine of the alloy channels weren't compared, SiGe among them. The channel's gap, which the barrier for electrons subtracts, is unchecked, as are the density, the permittivity and the bonds.", "properties": {}}, "caveats": ["By our own rule, a cell is partly crystallised if its cations' strongest Bragg peak is over half a perfect crystal's. Glassy ones have 0.15 to 0.4 of it, and some lie between.", "The hybrid's gaps of these glasses can miss those of real films by about 2 eV either way. Silica's is 9.9 eV against a measured 8.9 (Afanas'ev and Stesmans, 2000)."], "quench_ps": 14.1, "partly_crystallised": false, "density_g_cm3": 3.988, "optical_permittivity_zz": 4.062, "gap_ev": {"r2scan": 4.237, "hse06": 5.309, "dielectric_dependent_pbe0": 6.018, "dielectric_dependent_pbe0_with_vibrations": 5.846}, "cations": {"Ga": {"anions_around": 4.667, "median_bond_angstrom": 1.894}, "Sc": {"anions_around": 5.857, "median_bond_angstrom": 2.109}}, "largest_force_left_ev_angstrom": 0.058, "structure_from_learned_potential": {"lattice_angstrom": [[11.163, 0.0, 0.0], [0.0, 11.163, 0.0], [0.0, 0.0, 11.163]], "sites_fractional": [["O", 0.8326, 0.6409, 0.7216], ["Ga", 0.9357, 0.1498, 0.6327], ["O", 0.5737, 0.5172, 0.2772], ["O", 0.2509, 0.0776, 0.7488], ["Sc", 0.731, 0.6082, 0.2744], ["O", 0.1638, 0.321, 0.8681], ["Ga", 0.0024, 0.633, 0.6899], ["O", 0.3861, 0.4274, 0.8722], ["O", 0.2401, 0.134, 0.9897], ["Sc", 0.2378, 0.4763, 0.2324], ["O", 0.741, 0.3495, 0.5094], ["Sc", 0.7713, 0.7614, 0.5907], ["O", 0.6982, 0.9923, 0.1397], ["Sc", 0.3039, 0.3079, 0.9926], ["O", 0.6976, 0.1121, 0.4019], ["O", 0.4049, 0.8998, 0.7638], ["O", 0.8145, 0.418, 0.7959], ["Sc", 0.4729, 0.6046, 0.9351], ["Ga", 0.2737, 0.7422, 0.0676], ["O", 0.9327, 0.9021, 0.2082], ["O", 0.1775, 0.3412, 0.5902], ["Ga", 0.6892, 0.0326, 0.5512], ["Sc", 0.3446, 0.0041, 0.6147], ["O", 0.5961, 0.2687, 0.7368], ["Sc", 0.9902, 0.4026, 0.8657], ["O", 0.623, 0.7479, 0.2734], ["O", 0.9602, 0.2362, 0.7744], ["O", 0.1721, 0.3487, 0.3473], ["Sc", 0.5686, 0.8165, 0.7708], ["Sc", 0.2482, 0.435, 0.7287], ["O", 0.9217, 0.6488, 0.2609], ["O", 0.7511, 0.8965, 0.4649], ["Sc", 0.5636, 0.8695, 0.1392], ["O", 0.6103, 0.4767, 0.9433], ["O", 0.0196, 0.0717, 0.9943], ["Sc", 0.1122, 0.1441, 0.849], ["O", 0.2695, 0.6249, 0.6281], ["Sc", 0.7378, 0.3852, 0.0676], ["O", 0.9524, 0.2116, 0.4862], ["Sc", 0.5704, 0.3442, 0.5787], ["O", 0.0978, 0.7094, 0.382], ["Sc", 0.795, 0.2653, 0.3565], ["Sc", 0.2822, 0.7458, 0.7701], ["O", 0.8865, 0.1448, 0.2314], ["O", 0.4306, 0.72, 0.4355], ["O", 0.5907, 0.7536, 0.5968], ["O", 0.4029, 0.4186, 0.6137], ["Sc", 0.156, 0.0157, 0.0952], ["Sc", 0.0632, 0.8926, 0.5969], ["O", 0.9331, 0.3813, 0.3067], ["O", 0.6687, 0.2569, 0.9661], ["O", 0.4906, 0.1716, 0.2016], ["O", 0.4831, 0.2854, 0.4207], ["Sc", 0.1692, 0.0378, 0.3625], ["Sc", 0.5862, 0.1215, 0.0576], ["O", 0.1797, 0.9037, 0.2457], ["O", 0.1401, 0.1419, 0.2245], ["O", 0.3317, 0.5173, 0.392], ["O", 0.774, 0.1216, 0.6572], ["O", 0.1112, 0.4328, 0.1168], ["O", 0.0852, 0.7629, 0.777], ["O", 0.2369, 0.8674, 0.5655], ["Sc", 0.4692, 0.603, 0.5986], ["Sc", 0.0194, 0.2762, 0.1878], ["O", 0.7764, 0.5592, 0.0995], ["O", 0.2878, 0.6571, 0.9246], ["Sc", 0.7581, 0.5887, 0.8914], ["Sc", 0.9643, 0.5434, 0.1126], ["Sc", 0.8596, 0.0003, 0.3391], ["O", 0.9864, 0.0083, 0.7165], ["O", 0.7844, 0.0722, 0.9072], ["O", 0.7324, 0.8916, 0.7168], ["O", 0.7812, 0.6248, 0.4585], ["O", 0.3148, 0.1012, 0.4542], ["O", 0.6323, 0.7147, 0.9027], ["Ga", 0.0147, 0.746, 0.9302], ["Sc", 0.7914, 0.4859, 0.6113], ["Sc", 0.7633, 0.2297, 0.8114], ["Sc", 0.864, 0.006, 0.0656], ["O", 0.9619, 0.7517, 0.568], ["O", 0.525, 0.0005, 0.5392], ["O", 0.5091, 0.9702, 0.9957], ["Sc", 0.0421, 0.3637, 0.467], ["O", 0.687, 0.317, 0.2196], ["O", 0.0859, 0.7229, 0.0806], ["O", 0.977, 0.5185, 0.5427], ["O", 0.4469, 0.2031, 0.9405], ["O", 0.0855, 0.5121, 0.7597], ["Sc", 0.3112, 0.3458, 0.471], ["Ga", 0.053, 0.7883, 0.237], ["Ga", 0.5321, 0.3365, 0.8738], ["Sc", 0.2565, 0.6847, 0.4582], ["O", 0.8954, 0.8583, 0.9376], ["O", 0.4573, 0.7176, 0.0904], ["O", 0.9441, 0.5919, 0.9358], ["O", 0.3714, 0.3985, 0.1429], ["O", 0.6175, 0.5103, 0.6274], ["O", 0.487, 0.935, 0.2925], ["Sc", 0.4526, 0.6439, 0.2661], ["Ga", 0.8492, 0.9572, 0.8108], ["O", 0.0157, 0.9818, 0.449], ["O", 0.2739, 0.6552, 0.2125], ["Ga", 0.9505, 0.6402, 0.4281], ["Sc", 0.5115, 0.3476, 0.2513], ["Sc", 0.4879, 0.0998, 0.3663], ["Sc", 0.5652, 0.8402, 0.4264], ["O", 0.2588, 0.8951, 0.9959], ["Sc", 0.3631, 0.0239, 0.9054], ["O", 0.9136, 0.3596, 0.0374], ["O", 0.4524, 0.6679, 0.7649]]}, "structure_after_r2scan": {"lattice_angstrom": [[11.423, -0.062, 0.023], [-0.062, 11.128, -0.126], [0.023, -0.126, 10.671]], "sites_fractional": [["O", 0.8313, 0.6484, 0.7342], ["Ga", 0.9493, 0.1339, 0.6173], ["O", 0.572, 0.5068, 0.2897], ["O", 0.2241, 0.0465, 0.7357], ["Sc", 0.7267, 0.5974, 0.2846], ["O", 0.1703, 0.3166, 0.8577], ["Ga", 0.9968, 0.6357, 0.6954], ["O", 0.3923, 0.4197, 0.8592], ["O", 0.2417, 0.1265, 0.989], ["Sc", 0.2352, 0.4787, 0.2185], ["O", 0.7311, 0.375, 0.4863], ["Sc", 0.7688, 0.7763, 0.6062], ["O", 0.698, 0.9819, 0.1276], ["Sc", 0.3098, 0.2974, 0.9765], ["O", 0.6934, 0.1255, 0.3952], ["O", 0.3989, 0.8956, 0.752], ["O", 0.8173, 0.4149, 0.7971], ["Sc", 0.4615, 0.5825, 0.9493], ["Ga", 0.2699, 0.7404, 0.081], ["O", 0.9409, 0.9136, 0.2396], ["O", 0.1737, 0.3465, 0.5803], ["Ga", 0.6788, 0.0499, 0.5467], ["Sc", 0.3455, 0.9963, 0.6027], ["O", 0.6069, 0.2671, 0.7048], ["Sc", 0.9962, 0.4019, 0.8642], ["O", 0.6251, 0.7365, 0.2699], ["O", 0.9681, 0.2379, 0.7596], ["O", 0.1644, 0.3512, 0.3309], ["Sc", 0.5668, 0.83, 0.8047], ["Sc", 0.2472, 0.4417, 0.7224], ["O", 0.9128, 0.6557, 0.2629], ["O", 0.7518, 0.9094, 0.4718], ["Sc", 0.5817, 0.8423, 0.1149], ["O", 0.6101, 0.4775, 0.9342], ["O", 0.0226, 0.0952, 0.017], ["Sc", 0.1051, 0.1403, 0.8484], ["O", 0.279, 0.6385, 0.6345], ["Sc", 0.7398, 0.3772, 0.0454], ["O", 0.9354, 0.2229, 0.4731], ["Sc", 0.5646, 0.3593, 0.5553], ["O", 0.0941, 0.6972, 0.3871], ["Sc", 0.7924, 0.2756, 0.3437], ["Sc", 0.2853, 0.7426, 0.7983], ["O", 0.884, 0.146, 0.2301], ["O", 0.4351, 0.7209, 0.4413], ["O", 0.5924, 0.7641, 0.6102], ["O", 0.3989, 0.4224, 0.6041], ["Sc", 0.1565, 0.0117, 0.1008], ["Sc", 0.0814, 0.8952, 0.6366], ["O", 0.9328, 0.3924, 0.2873], ["O", 0.6541, 0.2541, 0.9426], ["O", 0.4929, 0.1635, 0.1734], ["O", 0.4756, 0.2835, 0.4009], ["Sc", 0.1722, 0.0224, 0.382], ["Sc", 0.6011, 0.1037, 0.0341], ["O", 0.1811, 0.895, 0.2495], ["O", 0.1347, 0.1291, 0.2416], ["O", 0.3284, 0.513, 0.3844], ["O", 0.7891, 0.1102, 0.6513], ["O", 0.108, 0.4266, 0.1006], ["O", 0.0911, 0.7655, 0.7885], ["O", 0.2289, 0.8783, 0.5286], ["Sc", 0.472, 0.619, 0.6116], ["Sc", 0.026, 0.2627, 0.1756], ["O", 0.7731, 0.5472, 0.1034], ["O", 0.2807, 0.6329, 0.9405], ["Sc", 0.7539, 0.6014, 0.9101], ["Sc", 0.9559, 0.5229, 0.1293], ["Sc", 0.8728, 0.0213, 0.3694], ["O", 0.9857, 0.0085, 0.7454], ["O", 0.7919, 0.0872, 0.9228], ["O", 0.7291, 0.8921, 0.7485], ["O", 0.778, 0.6362, 0.47], ["O", 0.3196, 0.1023, 0.4459], ["O", 0.6421, 0.7339, 0.9473], ["Ga", 0.012, 0.7427, 0.9432], ["Sc", 0.7825, 0.4939, 0.6169], ["Sc", 0.7716, 0.2317, 0.7961], ["Sc", 0.8674, 0.0149, 0.087], ["O", 0.9628, 0.7663, 0.5801], ["O", 0.5235, 0.006, 0.5327], ["O", 0.5194, 0.9527, 0.962], ["Sc", 0.0373, 0.3699, 0.4596], ["O", 0.6852, 0.3104, 0.2], ["O", 0.0924, 0.7246, 0.0898], ["O", 0.9671, 0.5221, 0.5457], ["O", 0.4406, 0.1896, 0.9015], ["O", 0.0872, 0.5187, 0.7603], ["Sc", 0.3072, 0.3437, 0.457], ["Ga", 0.0469, 0.7859, 0.2469], ["Ga", 0.5327, 0.3283, 0.848], ["Sc", 0.2581, 0.6899, 0.4494], ["O", 0.9073, 0.8657, 0.9596], ["O", 0.4485, 0.7094, 0.0954], ["O", 0.9404, 0.5917, 0.947], ["O", 0.3747, 0.4072, 0.1257], ["O", 0.6122, 0.5185, 0.6359], ["O", 0.4981, 0.927, 0.281], ["Sc", 0.4538, 0.633, 0.2726], ["Ga", 0.8505, 0.9607, 0.8309], ["O", 0.0188, 0.0112, 0.4975], ["O", 0.2748, 0.66, 0.2314], ["Ga", 0.9432, 0.6506, 0.4367], ["Sc", 0.5133, 0.3414, 0.2292], ["Sc", 0.4882, 0.0947, 0.348], ["Sc", 0.5713, 0.8403, 0.4239], ["O", 0.2625, 0.8826, 0.9873], ["Sc", 0.3604, 0.0175, 0.8969], ["O", 0.9115, 0.3472, 0.0298], ["O", 0.4583, 0.6761, 0.7932]]}, "run_times": ["r²SCAN and HSE06 on the channel's crystal in our DFT code (8 atoms): 322 s on 16 vCPUs (Intel Xeon).", "melt and quench of the insulator on the channel with PET-MAD, 10 runs (250 atoms): 617 to 1,292 s each on 16 vCPUs (AMD EPYC, Intel Xeon).", "r²SCAN relaxation of the stack in our DFT code, 10 runs (250 atoms): 325 to 581 s each on 16 vCPUs (AMD EPYC, Intel Xeon).", "melt, quench and vibrations of the glass with PET-MAD, on its energy's gradient, 6 runs (110 atoms): 4,109 to 4,244 s each on 4 vCPUs (AMD EPYC).", "r²SCAN relaxation of the glass in our DFT code, 6 runs (110 atoms): 87 to 909 s each on 16 vCPUs (AMD EPYC, Intel Xeon).", "levels of the glass in our DFT code, once with HSE06 and twice with dielectric-dependent PBE0, 6 runs (110 atoms): 271 to 632 s each on 16 vCPUs (AMD EPYC)."]}